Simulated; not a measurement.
{"material": "amorphous SiO₂/largely crystalline HfO₂ with an oxide layer of 75% V and 25% Lu", "family": "dipole layers between amorphous silica and largely crystalline hafnia", "design": {"dopant": "Lu", "codopant": "V", "share": 75}, "added_cations_1e14_per_cm2": {"Lu": 1.81, "V": 5.44}, "method": "Learned potentials made this structure. NEP89 quenched the two films, and PET-MAD relaxed them, and then, with every mass set to 25 u, melted the middle of the stack at 5000 K, held it at 3200 K for 4.5 ps, cooled it to 1400 K in 9 ps and then to 100 K, and relaxed it. r²SCAN at 500 eV (PAW, Γ point, dipole correction) then relaxed it for up to 12 steps, towards 0.12 eV/Å. Atoms tagged 0 stayed where the potentials put them, and those tagged 2 moved as one body. The undoped stacks' and crystalline oxides' values were calculated beforehand in the DFT code, with the same PAW files. A threshold shift is the vacuum step of a blank, which is the same stack with a layer of HfO₂, less this stack's.", "check_against_measurements": "This method missed its check: for six elements, differences between mean shifts were 0.32 V off, where 0.25 was allowed and predicting no change gives 0.44. That supports a large change's direction, and not its size. The other quantities are unchecked. No measured shift was compared for Lu. No measured shift was compared for V.", "limits": "There is no silicon channel, gate metal or fixed charge, and the layer was put at the interface by hand. The potentials have no explicit long-range electrostatics. PET-MAD's energies favour large dipoles more than r²SCAN's do, so it probably exaggerates differences between layers. The slab's free faces can set its gap. The melt's height is fixed by an assumed volume for each oxide, which the added thickness mostly repeats.", "note": "This is one small glass. Its step scatters from glass to glass by 0.6 to 1.2 V, depending on the layer, so only the mean of many is a prediction. A state's shares are as the DFT code divides it among the atoms, and another division would give other shares.", "zero_of_the_shifts": "The blank only adds HfO₂ to HfO₂, which should shift nothing, yet its vacuum step lies 0.26 ± 0.05 V from that of the stack with no layer, for an unknown cause. So the zero of these shifts is unsure by about that much, and those from the blank were mostly more negative than the measured ones. This layer's mean shift is negative from the blank and positive from the stack with no layer, so the calculation doesn't show which way it moves a threshold.", "threshold_shift_of_all_cells_V": {"mean": -0.112, "standard_error": 0.066, "cells": 127, "mean_from_the_stack_with_no_layer": 0.15}, "r2SCAN": {"vacuum_step_hafnia_less_silica_eV": -1.859, "slab_gap_eV": 2.747, "highest_filled_state_shares": {"O": 0.94, "Si": 0.01, "Hf": 0.01, "Lu": 0.02, "V": 0.03}, "lowest_empty_state_shares": {"O": 0.28, "Si": 0.0, "Hf": 0.02, "Lu": 0.01, "V": 0.69}, "threshold_shift_V": 0.493, "largest_force_left_eV_per_angstrom": 0.084, "dopants": {"Lu": {"effective_coordination_number": 5.29, "oxygen_bond_angstrom": 2.191, "share_of_its_oxygens_on_Si": 0.18, "share_of_its_oxygens_on_Hf": 0.55}, "V": {"effective_coordination_number": 3.77, "oxygen_bond_angstrom": 1.713, "share_of_its_oxygens_on_Si": 0.18, "share_of_its_oxygens_on_Hf": 0.5}}, "Si_O_Si_bridges": 45, "oxygens_on_one_Si": 6, "O_O_bonds": 0}, "structure_from_the_learned_potentials": {"cell_angstrom": [10.5, 10.5, 30.0], "elements": "O O O O O Si Si O Si Si Si Si O O O O O O Si O O O Si O Si Si O Si Si O O O O O O Si O O O O Si O O O O Si Si Si O O O Si Si Si O O O O O O O Si O O O Si O O Si Si O O Hf O O O Hf Hf O O O O Hf O O Hf O O Hf O Hf O O O Hf O O O O O Hf Hf O O O O O O O Hf O O O O O O O Hf Hf Hf Hf O O O O O Hf O O Hf Hf O O Hf Hf O O Hf Hf O Hf Hf O O O O O O Lu V V O O O O O O V O V O Lu O V O O O O O V", "tags": "00011101110100101100001110110011101000110001010010101100001001111000111112211211212111211122221112222112222221121112112221112222221211211211122111111111111111111111111111", "positions_angstrom": [[0.65, 7.372, 8.759], [7.923, 1.244, 8.988], [8.606, 9.774, 5.975], [5.022, 3.284, 17.723], [3.012, 10.41, 11.006], [7.602, 6.901, 10.202], [7.054, 9.508, 6.417], [6.381, 7.7, 10.923], [8.216, 2.805, 9.351], [4.381, 3.197, 11.958], [3.577, 5.791, 7.35], [4.588, 0.203, 11.287], [9.646, 9.429, 8.282], [1.666, 3.479, 5.423], [8.981, 7.764, 10.277], [0.365, 2.667, 7.521], [0.536, 3.706, 12.534], [2.503, 6.111, 11.322], [6.63, 6.561, 7.153], [2.725, 1.775, 7.044], [2.504, 6.864, 6.751], [7.392, 6.573, 8.597], [7.878, 3.233, 14.436], [0.907, 1.471, 11.3], [7.112, 4.166, 11.675], [6.426, 0.661, 8.725], [5.082, 9.503, 12.244], [0.428, 3.015, 11.072], [10.016, 9.482, 6.714], [9.395, 3.806, 5.65], [9.522, 2.968, 10.279], [7.739, 5.562, 11.129], [6.724, 7.942, 13.617], [0.58, 0.2, 6.531], [5.476, 0.281, 9.948], [1.262, 1.297, 7.534], [8.175, 3.65, 7.963], [7.003, 2.709, 5.724], [7.003, 3.244, 10.339], [3.847, 3.829, 10.562], [0.353, 3.848, 6.374], [1.536, 0.612, 8.963], [5.041, 6.431, 7.441], [8.231, 1.787, 15.021], [3.737, 4.37, 6.604], [2.915, 6.571, 12.855], [5.783, 1.675, 6.033], [3.136, 2.977, 6.039], [8.037, 3.526, 12.852], [4.432, 2.27, 5.306], [4.844, 1.652, 11.948], [7.929, 3.869, 6.376], [2.65, 4.879, 10.243], [1.502, 0.196, 10.506], [6.676, 9.743, 7.99], [6.801, 7.912, 6.248], [5.627, 1.62, 7.667], [6.175, 0.134, 5.591], [2.245, 5.396, 13.746], [0.434, 5.36, 6.991], [0.163, 8.031, 6.298], [10.203, 8.483, 9.494], [0.562, 9.364, 10.571], [5.622, 4.182, 12.314], [4.504, 6.911, 12.706], [0.928, 6.899, 7.204], [2.892, 5.455, 8.781], [7.207, 5.324, 6.266], [5.686, 7.997, 12.382], [1.796, 3.83, 13.581], [1.332, 3.954, 10.12], [3.154, 3.172, 12.982], [10.467, 2.663, 19.375], [1.45, 0.222, 22.681], [10.194, 8.327, 24.691], [6.719, 6.616, 21.14], [6.781, 8.073, 18.61], [3.197, 1.638, 23.165], [6.176, 0.687, 16.747], [4.051, 4.88, 15.775], [6.698, 0.268, 24.636], [8.803, 9.419, 15.04], [10.195, 6.887, 23.168], [6.308, 5.668, 17.025], [8.42, 6.928, 19.025], [8.434, 5.566, 20.577], [4.945, 8.001, 22.878], [3.162, 6.388, 20.94], [1.54, 10.444, 20.498], [3.442, 1.044, 17.102], [4.946, 9.474, 24.266], [8.457, 5.473, 22.682], [3.196, 0.269, 24.637], [8.443, 7.999, 22.88], [3.322, 2.476, 19.036], [3.186, 1.264, 20.966], [4.227, 9.634, 15.349], [6.692, 8.327, 24.694], [4.946, 2.752, 22.874], [6.698, 5.517, 24.637], [4.946, 4.224, 24.265], [1.3, 5.416, 20.58], [4.991, 1.172, 19.121], [10.199, 5.518, 24.641], [3.196, 5.519, 24.639], [3.197, 8.329, 24.692], [8.457, 0.221, 22.682], [1.448, 5.471, 22.682], [10.198, 0.267, 24.639], [10.166, 8.126, 19.327], [9.985, 1.838, 17.118], [8.446, 2.75, 22.879], [3.304, 9.181, 20.477], [10.157, 9.436, 20.805], [10.151, 6.773, 21.046], [1.446, 8.0, 22.881], [6.406, 3.736, 14.952], [3.039, 7.747, 18.833], [3.195, 6.889, 23.166], [6.694, 6.888, 23.168], [1.446, 9.474, 24.267], [1.384, 9.149, 18.871], [9.976, 4.234, 20.629], [1.799, 3.615, 19.961], [4.951, 0.225, 22.681], [10.198, 3.077, 24.689], [8.447, 9.473, 24.267], [6.694, 3.078, 24.69], [1.449, 2.75, 22.877], [1.449, 4.223, 24.266], [8.442, 0.177, 20.473], [3.198, 3.078, 24.691], [6.691, 9.418, 20.175], [5.046, 5.531, 20.515], [6.695, 1.64, 23.166], [1.165, 6.722, 19.07], [9.8, 4.238, 18.051], [8.45, 4.223, 24.266], [4.922, 10.402, 20.626], [6.672, 1.384, 21.04], [6.471, 2.635, 19.196], [10.198, 1.636, 23.165], [4.947, 5.474, 22.68], [1.475, 1.285, 18.955], [2.195, 3.285, 17.465], [1.357, 5.658, 16.39], [5.113, 7.088, 19.191], [10.286, 1.413, 20.997], [1.49, 1.55, 16.297], [7.74, 8.093, 15.114], [2.644, 4.914, 16.913], [2.712, 7.956, 16.704], [8.607, 6.804, 15.381], [2.41, 7.915, 13.704], [8.43, 1.783, 19.259], [8.998, 4.167, 15.286], [4.583, 3.62, 20.162], [9.065, 3.378, 16.818], [7.481, 3.15, 17.366], [4.702, 10.422, 16.879], [6.944, 8.59, 16.691], [8.276, 0.271, 16.538], [1.546, 10.027, 15.404], [5.599, 4.357, 16.407], [3.283, 5.672, 18.331], [1.437, 3.017, 14.897], [6.952, 4.392, 19.964], [4.67, 9.23, 18.137], [8.743, 9.552, 18.594], [2.65, 8.795, 15.245]]}, "structure_after_r2SCAN": {"cell_angstrom": [10.5, 10.5, 30.0], "elements": "O O O O O Si Si O Si Si Si Si O O O O O O Si O O O Si O Si Si O Si Si O O O O O O Si O O O O Si O O O O Si Si Si O O O Si Si Si O O O O O O O Si O O O Si O O Si Si O O Hf O O O Hf Hf O O O O Hf O O Hf O O Hf O Hf O O O Hf O O O O O Hf Hf O O O O O O O Hf O O O O O O O Hf Hf Hf Hf O O O O O Hf O O Hf Hf O O Hf Hf O O Hf Hf O Hf Hf O O O O O O Lu V V O O O O O O V O V O Lu O V O O O O O V", "tags": "00011101110100101100001110110011101000110001010010101100001001111000111112211211212111211122221112222112222221121112112221112222221211211211122111111111111111111111111111", "positions_angstrom": [[0.65, 7.372, 8.759], [7.923, 1.244, 8.988], [8.606, 9.774, 5.975], [4.98, 3.47, 17.52], [2.996, 10.437, 11.004], [7.588, 6.939, 10.181], [7.054, 9.508, 6.417], [6.363, 7.759, 10.863], [8.182, 2.809, 9.341], [4.307, 3.19, 11.955], [3.577, 5.791, 7.35], [4.571, 0.221, 11.286], [9.646, 9.429, 8.282], [1.666, 3.479, 5.423], [8.981, 7.768, 10.28], [0.365, 2.667, 7.521], [0.493, 3.77, 12.477], [2.502, 6.117, 11.283], [6.63, 6.561, 7.153], [2.725, 1.775, 7.044], [2.504, 6.864, 6.751], [7.392, 6.573, 8.597], [7.804, 3.506, 14.367], [0.887, 1.505, 11.281], [7.018, 4.2, 11.597], [6.426, 0.661, 8.725], [5.064, 9.521, 12.243], [0.386, 3.041, 11.036], [10.016, 9.482, 6.714], [9.395, 3.806, 5.65], [9.462, 2.982, 10.292], [7.663, 5.595, 11.1], [6.762, 7.946, 13.528], [0.58, 0.2, 6.531], [5.48, 0.311, 9.962], [1.262, 1.297, 7.534], [8.175, 3.65, 7.963], [7.003, 2.709, 5.724], [6.933, 3.263, 10.278], [3.743, 3.76, 10.55], [0.353, 3.848, 6.374], [1.536, 0.612, 8.963], [5.041, 6.431, 7.441], [8.194, 2.141, 15.122], [3.737, 4.37, 6.604], [2.922, 6.611, 12.796], [5.783, 1.675, 6.033], [3.136, 2.977, 6.039], [7.955, 3.576, 12.773], [4.432, 2.27, 5.306], [4.804, 1.658, 11.984], [7.929, 3.869, 6.376], [2.602, 4.87, 10.219], [1.485, 0.214, 10.505], [6.676, 9.743, 7.99], [6.801, 7.912, 6.248], [5.627, 1.62, 7.667], [6.175, 0.134, 5.591], [2.225, 5.455, 13.696], [0.434, 5.36, 6.991], [0.163, 8.031, 6.298], [10.205, 8.486, 9.494], [0.556, 9.375, 10.574], [5.539, 4.204, 12.256], [4.518, 6.924, 12.659], [0.928, 6.899, 7.204], [2.892, 5.455, 8.781], [7.207, 5.324, 6.266], [5.685, 8.022, 12.329], [1.734, 3.903, 13.533], [1.259, 3.991, 10.066], [3.098, 3.192, 13.005], [10.265, 2.64, 19.151], [1.207, 0.185, 22.464], [9.951, 8.29, 24.475], [6.462, 6.606, 20.925], [6.499, 7.957, 18.317], [2.954, 1.601, 22.948], [6.108, 0.935, 16.762], [4.018, 5.109, 15.689], [6.456, 0.231, 24.419], [8.659, 9.723, 14.951], [9.952, 6.85, 22.951], [6.167, 6.02, 17.076], [8.2, 6.953, 18.84], [8.177, 5.578, 20.373], [4.703, 7.964, 22.661], [2.9, 6.378, 20.773], [1.319, 10.431, 20.298], [3.32, 1.129, 16.939], [4.704, 9.438, 24.05], [8.215, 5.436, 22.465], [2.954, 0.232, 24.421], [8.2, 7.962, 22.663], [3.104, 2.477, 18.924], [2.964, 1.25, 20.765], [4.204, 9.741, 15.307], [6.45, 8.29, 24.477], [4.703, 2.716, 22.658], [6.455, 5.48, 24.42], [4.704, 4.187, 24.048], [1.045, 5.396, 20.366], [4.789, 1.208, 18.916], [9.956, 5.481, 24.425], [2.954, 5.482, 24.422], [2.954, 8.292, 24.475], [8.215, 0.184, 22.465], [1.206, 5.434, 22.466], [9.956, 0.23, 24.422], [9.948, 8.123, 19.124], [9.874, 1.933, 17.044], [8.204, 2.713, 22.662], [3.075, 9.191, 20.301], [9.938, 9.396, 20.632], [9.92, 6.745, 20.838], [1.203, 7.963, 22.664], [6.358, 4.082, 14.882], [2.798, 7.763, 18.686], [2.952, 6.852, 22.95], [6.451, 6.851, 22.951], [1.204, 9.437, 24.05], [1.165, 9.16, 18.678], [9.693, 4.228, 20.342], [1.551, 3.578, 19.813], [4.708, 0.188, 22.464], [9.956, 3.04, 24.472], [8.204, 9.436, 24.05], [6.452, 3.042, 24.474], [1.206, 2.713, 22.661], [1.206, 4.186, 24.05], [8.216, 0.126, 20.251], [2.956, 3.041, 24.474], [6.512, 9.37, 19.939], [4.781, 5.527, 20.317], [6.453, 1.603, 22.949], [0.962, 6.73, 18.877], [9.942, 4.305, 17.787], [8.207, 4.186, 24.049], [4.753, 10.362, 20.376], [6.458, 1.347, 20.818], [6.315, 2.642, 18.956], [9.955, 1.6, 22.948], [4.705, 5.437, 22.464], [1.29, 1.271, 18.742], [2.113, 3.329, 17.314], [1.281, 5.734, 16.258], [4.815, 7.17, 19.076], [10.038, 1.389, 20.764], [1.349, 1.593, 16.183], [7.704, 8.318, 15.029], [2.549, 4.959, 16.774], [2.678, 7.995, 16.572], [8.658, 7.128, 15.454], [2.435, 7.987, 13.6], [8.18, 1.707, 18.967], [8.921, 4.483, 15.14], [4.342, 3.62, 19.982], [9.015, 3.567, 16.613], [7.475, 3.539, 17.311], [4.648, 10.581, 16.83], [6.743, 8.778, 16.5], [8.179, 0.45, 16.578], [1.513, 10.078, 15.27], [5.548, 4.65, 16.352], [3.104, 5.657, 18.253], [1.299, 3.139, 14.852], [6.701, 4.362, 19.837], [4.546, 9.333, 18.034], [8.639, 9.606, 18.389], [2.648, 8.878, 15.136]]}, "run_times": ["melt and quench of 2 cells with the learned potential PET-MAD, 64 runs (170 atoms): 2,165 to 5,495 s each on 4 vCPUs (AMD EPYC, Intel Xeon).", "r²SCAN relaxation, 128 runs (170 atoms): 115 to 897 s each on 16 vCPUs (AMD EPYC, Intel Xeon).", "HSE06 single point, 4 runs (170 atoms): 672 to 1,406 s each on 16 vCPUs (AMD EPYC, Intel Xeon)."]}